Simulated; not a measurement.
{"property": "segregation of a dopant, solute or vacancy to a planar fault", "host": "Os", "host_structure": "hcp", "fault": "I2 stacking fault on (0 0 0 1)", "guest": "Nb on a site of Os", "series": ["Guests on sites of Os at the I2 stacking fault on (0 0 0 1) in hcp Os"], "definition": "A segregation energy is that of the cell with the guest at a site, less that with it at the reference, 11.9 Å from the fault's middle. A negative one means that the fault binds the guest.", "method": "r²SCAN, with plane waves and PAW, in a fixed periodic cell of 144 sites, in which the faults lie 26 Å apart and the guest 9.5 Å from its images. The learned potential PET-MAD, which knows no charge, relaxed 15 starts, with the guest or its neighbours pushed off each site. r²SCAN relaxed every atom, from each ideal site, keeping each start's symmetry. The plane waves faded out smoothly about a cutoff of 540 eV, with Gaussian smearing of 0.2 eV, and energies are taken to zero width. It was relaxed on 4×4×1 k-points, and its energy is on 7×7×2. The DFT code's search for lower electronic states ran on each final structure, on the coarser mesh, and included magnetic ones. PBEsol and RPBE repeated the main sites as single points on r²SCAN's structures, at 330 and 330 eV. The structures were scaled by 0.997 for PBEsol and 1.010 for RPBE, which brings the pure host to that functional's own volume. There is no spin–orbit coupling, and no vibration or temperature. Neighbours are listed out to 3.26 Å, or to 1.22 times the nearest one's distance if that is more.", "known_errors": "No segregation energy has been checked directly. The changes that they imply in an intrinsic fault's energy missed their check against four measured alloys of Cu and Ag, with 5 to 10% of solute: all fell, as measured, but the median error was 75% (8 mJ/m²), and the three of Cu fell too far. Wider or longer cells, or denser k-meshes, moved the energies of ten substitutional solutes in nonmagnetic elemental metals by 0.005 eV (5%) on average, and at most by 0.02. Larger cells weren't tried in compounds. A search with three times the starts and no symmetry changed one of 13 cases drawn at random, none of them an interstitial, by over 0.01 eV. That was Ni in TiN, by 0.06, which can leave its site in several directions. A metal's expansion is an estimate, corrected by the finer mesh's stress and a guessed stiffness, and can differ by 0.05 Å from its relaxed structure's.", "segregation_energy_on_the_site_nearest_the_fault's_middle_eV": {"r2SCAN": -0.288, "PBEsol": -0.253, "RPBE": -0.254}, "agreement": "The methods agree on the sign. They span 0.035, or 13% of their mean size.", "sites": [{"height_ang": -1.13, "segregation_energy_eV": {"r2SCAN": -0.288, "PBEsol": -0.253, "RPBE": -0.254}, "r2SCAN": {"without_the_guest": {"stacking": "cubic", "neighbours_ang": "3 Os at 2.678, 6 Os at 2.738, 3 Os at 2.753", "bader_charge_e": -0.02}, "neighbours_ang": "1 Os at 2.721, 2 Os at 2.726, 2 Os at 2.772, 3 Os at 2.779, 4 Os at 2.784", "move_off_the_site_ang": 0.03, "bader_charge_e": 1.43, "segregation_on_the_coarser_mesh_eV": -0.289}}, {"height_ang": -3.29, "segregation_energy_eV": {"r2SCAN": -0.026, "PBEsol": -0.018, "RPBE": -0.025}, "r2SCAN": {"without_the_guest": {"stacking": "hexagonal", "neighbours_ang": "3 Os at 2.661, 3 Os at 2.678, 6 Os at 2.738", "bader_charge_e": 0.02}, "neighbours_ang": "3 Os at 2.707, 3 Os at 2.722, 6 Os at 2.758", "move_off_the_site_ang": 0.02, "bader_charge_e": 1.44, "segregation_on_the_coarser_mesh_eV": -0.049}}, {"height_ang": -5.43, "segregation_energy_eV": {"r2SCAN": -0.006}, "r2SCAN": {"without_the_guest": {"stacking": "hexagonal", "neighbours_ang": "3 Os at 2.661, 3 Os at 2.684, 6 Os at 2.738", "bader_charge_e": 0.0}, "neighbours_ang": "3 Os at 2.687, 3 Os at 2.721, 6 Os at 2.761", "move_off_the_site_ang": 0.0, "bader_charge_e": 1.43, "segregation_on_the_coarser_mesh_eV": -0.022}}, {"height_ang": -9.76, "segregation_energy_eV": {"r2SCAN": 0.017}, "r2SCAN": {"without_the_guest": {"stacking": "hexagonal", "neighbours_ang": "6 Os at 2.675, 6 Os at 2.738", "bader_charge_e": 0.0}, "neighbours_ang": "6 Os at 2.708, 6 Os at 2.761", "move_off_the_site_ang": 0.0, "bader_charge_e": 1.43, "segregation_on_the_coarser_mesh_eV": 0.012}}, {"height_ang": -11.91, "role": "the reference", "stands_at_eV": 0.0, "r2SCAN": {"without_the_guest": {"stacking": "hexagonal", "neighbours_ang": "3 Os at 2.673, 3 Os at 2.678, 6 Os at 2.738", "bader_charge_e": 0.0}, "neighbours_ang": "3 Os at 2.704, 3 Os at 2.712, 6 Os at 2.761", "move_off_the_site_ang": 0.0, "bader_charge_e": 1.43}}], "change_in_the_fault's_energy_for_each_percent_of_those_sites_mJ_per_m2": {"about": "It's an estimate for dilute guests spread at random, with no segregation. One part sums the energies on the 6 atomic planes of Os nearest the fault, and is uncertain by about 2.5, from the reference alone. The other is from the fault's own stress, as each per cent changes the lattice by +0.08%, taken as alike along all axes.", "r2SCAN": -11.7, "its_parts": {"from_the_sites": -15.8, "from_the_lattice": 4.1}}, "relaxation_volume_at_the_reference_from_the_cell's_pressure_r2SCAN_ang3": 3.4, "clean_fault_r2SCAN": {"energy_mJ_per_m2": 810, "expansion_along_the_normal_ang": 0.08, "volume_for_each_site_ang3": 14.06}, "perfect_crystal_r2SCAN": {"space_group": "P6_3/mmc (194)", "unstrained_cell_to_which_the_indices_refer": {"a_ang": 2.738, "b_ang": 2.738, "c_ang": 4.318, "alpha": 90.0, "beta": 90.0, "gamma": 120.0}, "bulk_modulus_at_fixed_shape_and_sites_GPa": 427}, "structures_r2SCAN": {"about": "The atoms are those nearest the guest, in Å from it, with z along the fault's normal.", "cell_ang": [[8.214, -4.743, 0.0], [0.0, 9.485, 0.0], [-1.369, -0.79, 25.987]], "at_a_height_of_-1.13_ang": ["Nb 0.000 0.000 0.000", "Os -1.370 -0.791 -2.214", "Os 0.007 1.595 -2.211", "Os 1.385 -0.792 -2.211", "Os 0.013 -1.615 2.253", "Os -1.392 0.819 2.253", "Os 1.410 0.814 2.252", "Os -1.396 -2.404 -0.031", "Os -2.780 -0.007 -0.031", "Os 1.403 -2.403 -0.030", "Os -1.380 2.416 -0.030", "Os 1.385 2.416 -0.029", "Os 2.785 -0.008 -0.029", "Os 0.007 -3.147 -2.189", "Os -2.722 1.579 -2.189", "Os 2.736 1.580 -2.190", "Os -2.717 -1.569 2.220", "Os 2.735 -1.570 2.217", "Os 0.008 3.153 2.217", "Os 0.006 0.004 -4.332", "Os -1.364 -0.787 4.390", "Os 0.005 1.584 4.392", "Os 1.375 -0.788 4.392", "Os -1.338 -3.933 2.228", "Os -4.075 0.808 2.228", "Os 1.360 -3.935 2.226", "Os -2.728 3.145 2.226", "Os -1.362 3.957 -2.203", "Os 2.745 -3.158 -2.203", "Os 4.115 -0.786 -2.203"], "at_the_reference": ["Nb 0.000 0.000 0.000", "Os 0.001 -1.599 2.179", "Os -1.384 0.800 2.179", "Os 1.386 0.800 2.181", "Os 0.002 -1.597 -2.191", "Os -1.382 0.801 -2.191", "Os 1.385 0.800 -2.193", "Os -1.385 -2.387 -0.004", "Os -2.760 -0.006 -0.004", "Os 1.375 2.395 -0.003", "Os 2.762 -0.007 -0.003", "Os 1.389 -2.388 -0.003", "Os -1.373 2.396 -0.003", "Os -2.733 -1.578 2.151", "Os 2.734 -1.578 2.151", "Os 0.000 3.157 2.151", "Os -2.731 -1.577 -2.163", "Os 2.734 -1.577 -2.163", "Os 0.001 3.156 -2.163", "Os 0.000 0.000 4.303", "Os 0.002 0.001 -4.312", "Os -1.365 -3.952 2.160", "Os -4.106 0.794 2.160", "Os 1.367 -3.953 2.159", "Os -2.740 3.160 2.159", "Os 1.368 -3.952 -2.171", "Os -2.739 3.161 -2.171", "Os 2.742 3.160 -2.171", "Os 4.108 0.794 -2.171", "Os 0.002 -4.741 -0.004"]}, "run_times": ["r²SCAN relaxation of the perfect crystal, in the DFT code (2 atoms): 24 s on 8 vCPUs (AMD EPYC).", "r²SCAN relaxation of a fault, with single points of it and of the perfect crystal, in the DFT code (12 atoms): 602 s on 16 vCPUs (AMD EPYC 9755).", "a search of a guest's sites and forms on the learned potential PET-MAD (144 atoms): 44 s on 16 vCPUs (Intel Xeon).", "r²SCAN runs of the wide cell without a guest, in the DFT code, 2 runs (144 atoms): 242 to 1,464 s each on 16 vCPUs (AMD EPYC 9755, Intel Xeon 6975P-C).", "r²SCAN relaxation and single point of a guest at one site, in the DFT code, 5 runs (144 atoms): 4,338 to 6,754 s each on 16 vCPUs (AMD EPYC, Intel Xeon, Intel Xeon 6975P-C).", "PBEsol search for the perfect crystal's volume, in the DFT code (2 atoms): 12 s on 8 vCPUs (AMD EPYC).", "PBEsol single points on r²SCAN's structures, in the DFT code, 3 runs (144 atoms): 909 to 1,309 s each on 16 vCPUs (AMD EPYC 9755, Intel Xeon 6975P-C).", "RPBE search for the perfect crystal's volume, in the DFT code (2 atoms): 15 s on 8 vCPUs (AMD EPYC).", "RPBE single points on r²SCAN's structures, in the DFT code, 3 runs (144 atoms): 1,012 to 1,298 s each on 16 vCPUs (AMD EPYC 9755, Intel Xeon 6975P-C)."]}